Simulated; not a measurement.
{"formula": "SrCaSb", "space_group": "I4/mmm", "property": "lattice thermal conductivity", "of": {"temperature_K": 300}, "method": {"name": "the phonons' Boltzmann equation with three-phonon, four-phonon and isotope scattering, and wave-like tunnelling between branches, on forces from r²SCAN+rVV10", "program": "The DFT code, phono3py 4.13 and FourPhonon 1.3, with our own scripts for the force constants", "known_error": "In our test of r²SCAN near 300 K on 44 crystals that are bonded in three dimensions, it lay typically 13% above single crystals' measured values and 50% above polycrystals', and one in ten was off by a factor of 2."}, "notes": ["Sr and Ca are ordered here on sites with like surroundings, over which a real sample may mix them at random. The conductivity is the ordered model's. Scattering by disorder is left out, so the disordered alloy's may be several times lower, above all where it mixes unlike masses.", "The conductivity is a mean over directions, for the perfect lattice as it is at 0 K, whether or not that survives to this temperature.", "The force constants were fitted to the forces in 108 randomly displaced supercells, with Born charges found by perturbation theory with r²SCAN.", "The strongest bonds set the cubic forces' share, which says little of a loosely held atom.", "The carriers' medians are weighted by the heat that each mode carries, and that of the free path needn't be the product of the other two. These medians follow whichever modes still carry the heat, so more scattering can raise them.", "Branches are counted from the lowest at each wavevector.", "The phonons' mesh has 2,250 wavevectors, and a listed mode's share of the heat is that of all its equivalent wavevectors together. The modes nearest Γ also stand for the longer waves that the mesh misses, so their shares, and those of the lowest frequencies, depend on the mesh.", "Tunnelling between branches is in the conductivity, and is left out of the shares of the heat and of the medians.", "Wavevectors q are in the reciprocal axes of the conventional cell.", "The values leave out spin–orbit coupling."], "caution": "The crystal's structure or ground state is in some doubt; see the notes after the results.", "values": {"conductivity_W_per_m_K": 4.3, "conductivity_by_axis_W_per_m_K": {"a": 5.0, "b": 5.0, "c": 3.0}, "isotopically_pure_conductivity_W_per_m_K": 4.4, "conductivity_in_100_nm_grains_W_per_m_K": 3.2, "conductivity_by_axis_within_one_100_nm_grain_W_per_m_K": {"a": 3.9, "b": 3.9, "c": 1.9}, "frequency_below_which_heat_is_carried_in_100_nm_grains_cm-1": {"50%": 73, "90%": 172}, "percent_of_heat_by_the_lowest_three_branches_in_100_nm_grains": 50, "lattice_thermal_diffusivity_mm2_per_s": 3.7, "isochoric_heat_capacity_MJ_per_m3_K": 1.18, "heat_carriers": {"median_free_path_nm": 18, "median_speed_km_per_s": 2.4, "median_lifetime_ps": 8.9, "percent_of_heat_capacity_that_carries_half_the_heat": 4.3}, "frequency_below_which_heat_is_carried_cm-1": {"50%": 62, "90%": 161}, "percent_of_heat_by_frequency_cm-1": {"0 to 20": 13, "20 to 40": 18, "40 to 60": 18, "60 to 80": 17, "80 to 100": 8, "100 to 120": 4, "120 to 140": 7, "140 to 160": 5, "160 to 180": 4, "180 to 200": 4, "over 200": 3}, "percent_of_heat_by_branch": {"1": 21, "2": 19, "3": 20, "4": 3, "5": 6, "6": 1, "7 to 18": 30}, "modes_that_carry_the_most_heat": [{"branch": 3, "at": "q = (1/15, 0, 1/5)", "equivalent_wavevectors": 8, "frequency_cm-1": 25, "speed_km_per_s": 4.1, "lifetime_ps": 45, "percent_of_heat": 2.1}, {"branch": 3, "at": "q = (1/15, 0, 0)", "equivalent_wavevectors": 4, "frequency_cm-1": 18, "speed_km_per_s": 4.0, "lifetime_ps": 73, "percent_of_heat": 2.0}, {"branch": 1, "at": "q = (1/15, 0, 0)", "equivalent_wavevectors": 4, "frequency_cm-1": 11, "speed_km_per_s": 2.5, "lifetime_ps": 150, "percent_of_heat": 1.6}, {"branch": 1, "at": "q = (1/15, 0, 1/5)", "equivalent_wavevectors": 8, "frequency_cm-1": 16, "speed_km_per_s": 2.6, "lifetime_ps": 71, "percent_of_heat": 1.4}, {"branch": 3, "at": "q = (0, 0, 1/5)", "equivalent_wavevectors": 2, "frequency_cm-1": 18, "speed_km_per_s": 4.6, "lifetime_ps": 90, "percent_of_heat": 1.3}, {"branch": 3, "at": "q = (1/15, 0, 2/5)", "equivalent_wavevectors": 8, "frequency_cm-1": 39, "speed_km_per_s": 4.2, "lifetime_ps": 28, "percent_of_heat": 1.1}, {"branch": 2, "at": "q = (1/15, 0, 1/5)", "equivalent_wavevectors": 8, "frequency_cm-1": 17, "speed_km_per_s": 2.8, "lifetime_ps": 47, "percent_of_heat": 1.0}, {"branch": 1, "at": "q = (1/15, 1/15, 1/5)", "equivalent_wavevectors": 8, "frequency_cm-1": 18, "speed_km_per_s": 2.3, "lifetime_ps": 72, "percent_of_heat": 1.0}], "heat_capacity_weighted_anharmonic_linewidth_percent_of_frequency": 1.3, "cubic_forces_at_classical_thermal_displacements_percent_of_harmonic": 17, "four_phonon_percent_of_heat_carrying_phonons_scattering": 11, "tunnelling_percent_of_conductivity": 3}, "structure": {"cell": {"a": 4.866, "c": 17.274}, "sites": [["Sr", "4e", 0, 0, 0.1744], ["Ca", "4c", 0, 0.5, 0], ["Sb", "4e", 0, 0, 0.3692]], "relaxed_in": "r²SCAN+rVV10", "starting_structure": "a calculated one from the Alexandria database"}, "ground_state": {"method": "r²SCAN+rVV10", "program": "dft", "energy_above_hull_meV_per_atom": 0, "magnetic_order": "none"}, "notes_on_the_results": {"notes": ["The conductivity would be 15% higher without four-phonon scattering, and 1% lower in the relaxation-time approximation.", "Our own correction for the longest sound waves, which phono3py's mesh samples poorly, gives 6% of the conductivity.", "The grains' walls are taken to scatter every phonon. The conductivity in grains includes 0.13 W/(m K) of tunnelling, which was calculated again with the walls' scattering added to the modes' widths. The values by axis within one grain include tunnelling.", "By the fitted force constants, the lowest optical mode at Γ is 67 cm⁻¹, moving the atoms mostly perpendicular to c, with 65% of its kinetic energy on Sb and 35% on Sr; and the lowest mode of the waves that double the cell, at the zone-boundary point q = (0, 0, 1), is 38 cm⁻¹, moving the atoms mostly perpendicular to c, with 58% of its kinetic energy on Sb, 22% on Sr and 20% on Ca. Under 40 cm⁻¹ the fit can be off by tens of cm⁻¹, and can hide a weak instability. A mode can be low because its atoms are heavy, so these shares needn't show which atom is held most loosely.", "A separate calculation of its harmonic spectrum, by frozen waves, found no imaginary mode at its own wavevectors.", "The remaining notes are on the crystal's structure and ground state.", "In r²SCAN+rVV10, a gap as narrow as this crystal's is often half the real one, or less."]}, "run_times": {"this_property": ["Drawing of randomly displaced supercells: 1 s on 4 vCPUs (Intel Xeon).", "r²SCAN+rVV10 single point, 112 runs: from 10 s (18 atoms, 30 k-points) to 62 s (30 atoms, 4×4×4 k-mesh) on 16 vCPUs (AMD EPYC), summing to 40 min.", "r²SCAN DFPT permittivity and Born charges with their ground state (6 atoms, 243 k-points, 576-point k-mesh for the density and further k-points of its own for the field's response): 36 s on 16 vCPUs (AMD EPYC).", "phono3py and FourPhonon, phonon Boltzmann transport with three-phonon scattering and randomly sampled four-phonon processes, after a fit of force constants to given forces (6 atoms, 2,250 three-phonon q-points): 2.9 min on 16 vCPUs (Intel Xeon).", "Together these used 12 vCPU-hours."]}}